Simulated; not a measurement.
{"formula": "Y2Si2O7", "space_group": "P2_1/m", "property": "point defect", "of": {"defect": "interstitial O"}, "method": {"name": "DD-RSH-CAM supercell at one k-point, with the atoms held where r²SCAN left them after a search in PBEsol, and corrected for its size", "program": "VASP 6.6.1, with our DFT code for the band gap and the permittivities, and pydefect 0.10.1 for the correction", "known_error": "This sort of defect wasn't checked systematically, but donors' levels deeper than 0.1 eV were 0.4 eV from measured ones on average, and anion vacancies' 0.2 eV."}, "notes": ["Charges from +2 to −2 were calculated, in a supercell of 66 atoms whose images lie 9.5 Å apart. There, at one mean-value k-point, away from Γ, VASP relaxed 17 defect structures with PBEsol, and then, with r²SCAN, the best at each charge that the defect held. A relaxation stops, often at its first step in the second functional, once it is predicted to gain under 4 meV more in the first or 8 meV in the second, and that gain is counted. One that runs out of steps may have up to 50 meV left. The size correction (after Kumagai and Oba) uses a static permittivity of 8.8 to 10.1 by axis.", "Each charge's spin was chosen at a k-point that splits degenerate levels, and in PBEsol unless another came close there, so a higher one may be the true one. Only its likeliest places were calculated, so a lower one may have been missed. Only the nearest neighbours are listed, so longer bonds may be left out.", "The remaining notes are on the crystal's structure and ground state.", "A real form can lie above another if it is made at high pressure or temperature. DFT can also misrank two forms, as r²SCAN puts rutile above anatase, and hcp Co above bcc.", "The gap in r²SCAN is typically 20 to 30% too narrow, by our tests."], "caution": "Some of these results are doubtful; see the notes after them.", "structure": {"cell": {"a": 5.039, "b": 8.074, "c": 7.342, "beta": 108.82}, "sites": [["Y", "4f", 0.2296, 0.0079, 0.2521], ["Si", "2e", 0.1532, 0.25, 0.5732], ["Si", "2e", 0.7131, 0.25, 0.1326], ["O", "2e", 0.4279, 0.25, 0.1856], ["O", "2e", 0.9288, 0.25, 0.6872], ["O", "2e", 0.9897, 0.25, 0.3354], ["O", "4f", 0.2173, 0.5847, 0.9663], ["O", "4f", 0.3305, 0.0805, 0.5934]], "relaxed_in": "r²SCAN", "starting_structure": "a calculated one from the Materials Project"}, "values": {"host_band_gap_eV": 9.06, "stable_charges": [2, 1, 0, -2], "transition_levels": [{"charges": "+2/+1", "above_valence_band_eV": 1.53, "below_conduction_band_eV": 7.54}, {"charges": "+1/0", "above_valence_band_eV": 2.37, "below_conduction_band_eV": 6.7}, {"charges": "0/-2", "above_valence_band_eV": 3.8, "below_conduction_band_eV": 5.26}]}, "ground_state": {"method": "r²SCAN", "program": "our DFT code", "energy_above_hull_meV_per_atom": 6, "magnetic_order": "none"}, "notes_on_the_results": {"notes": ["VASP then ran DD-RSH-CAM on five of the defect's structures and on the perfect cell, with the atoms held. Those are the states that were stable in r²SCAN or might become so, and the hybrid hasn't tested any other charge. The valence-band top is the perfect cell's highest level, moved by r²SCAN's step from its k-point to the true top, and the gap of 9.1 eV is DD-RSH-CAM's by our DFT code. DD-RSH-CAM's share of exact exchange falls from 100% at short range to 32% at long range, which is the inverse of the crystal's electronic permittivity, and is half way between at 0.3 Å.", "As the Fermi level rises through the gap, the defect's charge goes from +2 to +1, then 0, then −2. (+2/+1) lies 1.53 eV above the valence-band top and 7.54 eV below the conduction-band bottom. (+1/0) lies 2.37 eV above the valence-band top and 6.70 eV below the conduction-band bottom. (0/−2) lies 3.80 eV above the valence-band top and 5.26 eV below the conduction-band bottom. It takes more than one electron at once (negative U), and there the charge −1 lies 0.27 eV higher.", "Counting from the valence-band top, the study from r²SCAN's energies, in HSE06's gap of 7.1 eV, has (+2/+1) at 0.14 eV; (+1/0) at 1.10 eV; (0/−2) at 2.31 eV. That puts (+2/+1) 6.93 eV, (+1/0) 5.97 eV and (0/−2) 4.76 eV below HSE06's conduction-band bottom.", "At a charge of −2, it has 2 Si at 1.75 Å and 2 Y at 2.49 to 2.52 Å. At a charge of 0, it has 1 O at 1.52 Å. At a charge of +1, with one unpaired electron and 69% of the atoms' spin on one O, it has 1 O at 1.39 Å. At a charge of +2, it has 2 O at 1.47 to 1.53 Å.", "At a charge of +1, DD-RSH-CAM leaves a force of 3.2 eV/Å, net of any in the perfect cell, on an atom, so that state might gain up to some tenths of an eV by relaxing.", "In the study in r²SCAN, the last hole at a charge of +2 and +1 is bound hardly more deeply, if at all, than one that traps itself in the perfect crystal, which gains 1.05 eV with its self-interaction avoided. So it may belong or pass to the host, and those charges may not be stable. In our tests on nine oxides of Zn, Cd or main-group metals, DD-RSH-CAM's gap was always wider than the measured one, by 0.7 eV on average. So this gap may be too wide, and levels may lie nearer one edge or both than is given.", "The remaining notes are on the crystal's structure and ground state.", "The crystal lies 6 meV per atom above another structure of this formula, a measured one (COD 2013549) in space group C2/m."]}, "run_times": {"this_property": ["Our DFT code, r²SCAN DFPT permittivity and Born charges with their ground state (22 atoms, 36 k-points, further k-points of its own for the field's response): 42 s on 4 vCPUs (Intel Xeon 6975P-C).", "Our DFT code, RPA@r²SCAN dielectric matrix at one q-point with its ground state (22 atoms, 3 k-points, 1,179 empty bands, 150 eV screening cutoff): 16 s on 16 vCPUs (AMD EPYC).", "Our DFT code, DD-RSH-CAM single point (22 atoms, 24 k-points): 67 s on 16 vCPUs (Intel Xeon).", "Our DFT code, DD-RSH-CAM's screened stand-in single point with band energies (22 atoms, 24 k-points, bands at 1 k-point): 49 s on 16 vCPUs (AMD EPYC).", "Our DFT code, r²SCAN single point (22 atoms, 36 k-points): 6 s on 4 vCPUs (AMD EPYC 9R45).", "Our DFT code, HSE06 single point with band energies (22 atoms, 24 k-points, bands at 1 k-point): 43 s on 16 vCPUs (AMD EPYC).", "Our DFT code, r²SCAN single point with band energies (22 atoms, 72 k-points, bands at 4 k-points): 31 s on 4 vCPUs (Intel Xeon Platinum 8259CL).", "Our DFT code, r²SCAN DFPT Γ-point phonons, permittivity and Born charges with their ground state (22 atoms, 36 k-points, further k-points of its own for the field's response): 3.3 min on 4 vCPUs (Intel Xeon Platinum 8259CL).", "pydefect, finite-size charge corrections, 20 runs: 2 to 3 s each on 4 vCPUs (AMD EPYC), summing to 57 s.", "Its runs, timed or not, include those on the perfect crystal, and the semilocal search for the defect's structures."]}}